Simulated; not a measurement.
{"formula": "Cu3Sn", "space_group": "Fm-3m", "property": "surface energy and work function", "of": {"face": "(1 1 1)", "termination": "half a plane of Sn, with Cu at 0.88 Å beneath it as cut"}, "method": {"name": "r²SCAN on a slab", "program": "dft", "known_error": "In our r²SCAN tests, work functions were 0.2 eV too low on average and up to 0.7 (37 faces of 16 crystals), and five elements' mean surface energies within 21% of measurement; compounds' are untested."}, "notes": ["The surface stress is rough: in our test on one face of a metal, it went from 0.8 to 1.9 N/m with the mesh and the thickness.", "The cut leaves half of one plane on each side, and a face that ends in a whole plane can have very different values.", "The cut breaks 43.7 Cu–Sn (2.63 to 3.04 Å) and 31.2 Cu–Cu (2.63 to 3.04 Å) bonds per nm², for the two new faces together.", "The slab is bare and stoichiometric. A learned potential (PET-OMat) chose its cut and starting positions, from which r²SCAN relaxed it, with its middle held. A reconstruction may have been missed, and no other thickness was tried.", "The values leave out spin–orbit coupling.", "The remaining notes are on the crystal's structure and ground state.", "r²SCAN puts grey tin, the reference for Sn, about 0.1 eV per atom too far below white tin, the metal (against the real difference in Mehl et al., arXiv:2010.07168). So a metal's formation energy can be about 0.1 eV too high for each Sn atom, as our fit to measured intermetallics also finds, with a wide scatter. That changes its energy above the hull only where elemental Sn is a competing phase."], "caution": "Some of these results are doubtful; see the notes after them.", "structure": {"cell": {"a": 6.082}, "sites": [["Cu", "4a", 0, 0, 0], ["Cu", "8c", 0.25, 0.25, 0.25], ["Sn", "4b", 0.5, 0.5, 0.5]], "relaxed_in": "r²SCAN", "starting_structure": "a calculated one from the Materials Project", "slab": {"atoms": 32, "thickness_A": 14.0, "surface_cell": {"a": 4.3, "b": 7.45, "gamma": 90.0}}}, "values": {"surface_energy_J_per_m2": 1.11, "work_function_eV": 4.66, "tensile_surface_stress_averaged_over_directions_N_per_m": 3.4, "outer_atoms_move_out_from_slab_middle_A": {"Sn": -0.11}}, "ground_state": {"method": "r²SCAN", "program": "dft", "energy_above_hull_meV_per_atom": 89, "magnetic_order": "none"}, "notes_on_the_results": {"notes": ["Relaxing moves Cu atoms by up to 1.0 Å, so the values are of a face that has rearranged, and may no longer end as it was cut.", "Relaxed in a learned potential, the crystal itself gains a little by distorting, which may have lowered this surface energy by up to 0.06 J/m².", "Another cut of this face gives 0.99 J/m².", "The remaining notes are on the crystal's structure and ground state.", "Another structure of this formula, one from the Materials Project in space group P6_3/mmc, lies 62 meV per atom below the crystal."]}, "run_times": {"this_property": ["The learned potential PET-OMat, first guess at the structure, which DFT may not use (4 atoms): 8 s on 4 vCPUs (AMD EPYC).", "The learned potential PET-OMat, screening and relaxations of candidate slabs, 3 runs (at most 112 atoms): from 69 s (1 face) to 2.4 min (8 faces) on 16 vCPUs, summing to 4.9 min.", "r²SCAN relaxation in a fixed cell, 4 runs (cell with vacuum): from 27 s (28 atoms, 54 k-points, 3 steps) to 50 s (40 atoms, 45 k-points, 4 steps) on 16 vCPUs (AMD EPYC), summing to 2.6 min.", "r²SCAN single point, 6 runs: from 27 s (8 atoms, 2,002 k-points) to 57 s (40 atoms, 91 k-points, cell with vacuum) on 16 vCPUs (AMD EPYC), summing to 4.3 min.", "r²SCAN single point (4 atoms, 3,627 k-points): 50 s on 4 vCPUs (AMD EPYC).", "Together these used 3.2 vCPU-hours.", "These runs were for 4 cuts of its faces together."]}}